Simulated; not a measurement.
{"formula": "YbP", "space_group": "Fm-3m", "property": "relaxed structure and formation energy", "method": {"name": "r²SCAN", "program": "our DFT code", "known_error": "On compounds other than oxides and halides in our tests, it missed measured formation enthalpies by 0.06 eV per atom and volumes by 1.6% on average."}, "notes": ["A learned potential took the relaxation's first steps, and DFT finished it. No distortion of lower symmetry was looked for, except any that an order of spins or orbitals brings, so the crystal may be unstable against one.", "The values with spin–orbit coupling rest on a further run, with no atom moved and the spins started along c. All the others leave it out. In our tests on six compounds, our DFT code and VASP differed by 0.01 eV per atom on average in the coupling's effect on the formation energy.", "The hull is built from a list of measured and predicted phases of these elements, in the same method. Most of those were relaxed by a learned potential and then loosely by DFT, which in a few left the potential's cell as it was.", "The states at the Fermi level are averaged over about 0.1 eV.", "The formation energy is relative to fcc Yb and black P (measured enthalpies usually start from red P or else from white P, which lies higher).", "r²SCAN binds trivalent Yb too weakly, by about 0.6 eV for each Yb atom beyond its usual error, and divalent YbCl₂ by 0.4, in our tests against measurement. It also puts Yb's filled 4f levels too high, which narrows the gap of a compound of divalent Yb or closes it.", "r²SCAN can give a metal moments that are too large, or that the real one lacks, and can choose the wrong order."], "caution": "Some of these results are doubtful; see the notes after them.", "values": {"formation_energy_eV_per_atom": -1.438, "energy_above_hull_meV_per_atom": 0, "cohesive_energy_eV_per_atom": 4.14, "band_gap_eV": 0.0, "states_at_fermi_level_per_eV_per_atom": 2.27, "unenhanced_sommerfeld_coefficient_mJ_per_K2_per_mol_of_atoms": 5.36, "density_g_per_cm3": 7.69, "volume_Å3_per_atom": 22.03, "magnetic_order": "antiferromagnetic", "kind_of_order_is_decided_in_this_method": true, "net_moment_μB_per_formula_unit": 0.0, "formation_energy_with_spin_orbit_eV_per_atom": -1.499, "band_gap_with_spin_orbit_eV": 0.0, "states_at_fermi_level_with_spin_orbit_per_eV_per_atom": 3.13, "dimensions_of_bonding": 3, "is_polar": false, "nearest_neighbours_Å": {"Yb–P": 2.8}, "neighbours": {"Yb": "6 P at 2.80 Å [YbP₆ octahedron]", "P": "6 Yb at 2.80 Å"}, "shortest_distances_of_other_pairs_Å": {"Yb–Yb": 3.96}, "lowest_mixture_of_other_formulas": [{"formula": "Yb4P3", "space_group": "I-43d", "share_of_atoms": 0.618, "formation_energy_eV_per_atom": -1.527, "structure_is_by_analogy": true}, {"formula": "Yb5P8", "space_group": "C2/m", "share_of_atoms": 0.382, "formation_energy_eV_per_atom": -1.157, "structure_is_by_analogy": true}], "energy_above_that_mixture_meV_per_atom": -53}, "measured": ["The measured magnetic order is antiferromagnetic, by neutron diffraction and Mössbauer spectroscopy, at low temperature (quoted by Yamamoto et al., Physical Review B, 2004).", "The measured Néel temperature is 0.53 K, by specific heat, on a single crystal (Tateiwa et al., arXiv:cond-mat/0107085, 2001).", "The measured hyperfine field of its Yb atoms is 93 T, by Mössbauer spectroscopy (quoted by Tateiwa et al., arXiv:cond-mat/0107085, 2001).", "A real order can be non-collinear, or repeat over a longer distance than any of the few arrangements that are calculated.", "Measured: density 7.907 g/cm³ (X-ray).", "Measured: density 7720 kg/m³ (NaCl structure, single crystal, X-ray lattice constants).", "Measured: volume 21.39 Å³/atom (diffraction)."], "structure": {"cell": {"a": 5.606}, "sites": [["Yb", "4a", 0, 0, 0], ["P", "4b", 0.5, 0.5, 0.5]], "relaxed_in": "r²SCAN", "before_relaxation": {"source": "a calculated one from the Materials Project", "space_group": "Fm-3m", "cell": {"a": 5.8}, "sites": [["Yb", "4a", 0, 0, 0], ["P", "4b", 0.5, 0.5, 0.5]]}}, "notes_on_the_results": {"notes": ["Through its 6 P, Yb shares edges with 12 Yb, and corners with 6 Yb (Yb–P–Yb 180°).", "Learned potentials relaxed some other structures of this formula and put them higher, and DFT didn't calculate them, so one may still be lower. The nearest is in space group P-62m, and is estimated to lie about 20 meV per atom higher.", "The relaxed crystal is itself among the listed phases, one from the Materials Project, and the Materials Project or the COD lists a sample in its space group.", "Spin–orbit coupling's change in the states at the Fermi level is so large that it may come from a sharp peak in the density of states, and is then unreliable.", "Spin–orbit coupling takes its largest spin moment from 0.53 to 0.34 μB."]}, "run_times": {"relaxation_and_ground_state": ["Our DFT code, r²SCAN single point, 6 runs: from 3 s (2 atoms, 12×12×12 k-mesh, light settings) to 1.9 min (4 atoms, 864 k-points, spin-polarised, light settings) on 4 vCPUs (AMD EPYC), summing to 3.6 min.", "Our DFT code, r²SCAN relaxation, 2 runs (2 atoms, spin-polarised): 35 s (12×12×12 k-mesh, 5 steps) and 52 s (17×17×17 k-mesh, 4 steps) on 4 vCPUs (AMD EPYC).", "Our DFT code, r²SCAN relaxation, 2 runs (4 atoms, 2,304 k-points, spin-polarised): 83 s (4 steps) and 2.8 min (5 steps) on 16 vCPUs (AMD EPYC).", "Our DFT code, r²SCAN single point with band energies (4 atoms, 2,304 k-points, bands at 224 k-points, spin-polarised): 49 s on 16 vCPUs (AMD EPYC).", "Our DFT code, r²SCAN single point with density of states (4 atoms, 1,728 k-points, spin-polarised): 62 s on 16 vCPUs (AMD EPYC).", "Our DFT code, r²SCAN+SOC single point with density of states (4 atoms, 1,728 k-points): 2.1 min on 16 vCPUs (AMD EPYC).", "Together these used 2.5 vCPU-hours."]}}